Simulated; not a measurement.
{"formula": "W2Ga5", "space_group": "P4/mbm", "property": "surface energy and work function", "of": {"face": "(1 0 0)", "terminations": ["half a plane of Ga, with Ga at 0.53 Å and Ga at 1.06 Å beneath it as cut", "half a plane of Ga, with W at 1.10 Å beneath it as cut"]}, "method": {"name": "r²SCAN on a slab", "program": "dft", "known_error": "In our r²SCAN tests, work functions were 0.2 eV too low on average and up to 0.7 (37 faces of 16 crystals), and five elements' mean surface energies within 21% of measurement; compounds' are untested."}, "notes": ["The surface stress is rough: in our test on one face of a metal, it went from 0.8 to 1.9 N/m with the mesh and the thickness.", "The cut leaves half of one plane on each side, and a face that ends in a whole plane can have very different values.", "The cut breaks 24.4 W–Ga (2.67 to 2.77 Å) and 16.3 Ga–Ga (2.67 to 3.11 Å) bonds per nm², for the two new faces together.", "The slab's two sides differ, so its energy and stress are their means, and any pair of numbers is in the order of the terminations.", "The slab is bare and stoichiometric. A learned potential (PET-OMat) chose its cut and starting positions, from which r²SCAN relaxed it, with its middle held. A reconstruction may have been missed, and no other thickness was tried.", "The values leave out spin–orbit coupling."], "structure": {"cell": {"a": 9.075, "c": 2.706}, "sites": [["W", "4g", 0.1794, 0.6794, 0], ["Ga", "2c", 0, 0.5, 0.5], ["Ga", "8j", 0.0583, 0.1993, 0.5]], "relaxed_in": "r²SCAN", "starting_structure": "a calculated one from the Materials Project", "slab": {"atoms": 56, "thickness_A": 18.1, "surface_cell": {"a": 2.71, "b": 18.15, "gamma": 90.0}}}, "values": {"mean_surface_energy_J_per_m2": 1.45, "work_function_eV": [4.79, 4.85], "mean_tensile_surface_stress_averaged_over_directions_N_per_m": 2.7, "outer_atoms_move_out_from_slab_middle_A": [{"Ga": 0.14}, {"Ga": 0.18}]}, "ground_state": {"method": "r²SCAN", "program": "dft", "energy_above_hull_meV_per_atom": 125, "magnetic_order": "none"}, "notes_on_the_results": {"notes": ["Another cut of this face gives 1.43 J/m², as the mean of its two sides.", "Another cut of this face gives 1.45 J/m²."]}, "run_times": {"this_property": ["The learned potential PET-OMat, first guess at the structure, which DFT may not use (14 atoms): 7 s on 4 vCPUs (AMD EPYC).", "The learned potential PET-OMat, screening and relaxations of candidate slabs, 4 runs (at most 112 atoms): from 62 s (1 face) to 4.8 min (9 faces) on 16 vCPUs (AMD EPYC), summing to 9.2 min.", "r²SCAN relaxation in a fixed cell, 7 runs (cell with vacuum): from 21 s (28 atoms, 42 k-points, 7 steps) to 3.0 min (56 atoms, 28 k-points, 7 steps) on 16 vCPUs (AMD EPYC), summing to 12 min.", "r²SCAN single point, 11 runs: from 18 s (14 atoms, 960 k-points) to 3.0 min (70 atoms, 36 k-points, cell with vacuum) on 16 vCPUs (AMD EPYC), summing to 12 min.", "Together these used 8.8 vCPU-hours.", "These runs were for 7 cuts of its faces together."]}}